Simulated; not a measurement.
{"formula": "La2PdAuGe2", "space_group": "P-6m2", "property": "optical response and colour of a metal", "method": {"name": "r²SCAN", "program": "dft", "known_error": "In our tests on 21 metals, its reflectance near 633 nm missed the measured one by 4 percentage points in the median, but by 19 to 28 in copper, TiN and AuAl₂, and in an earlier test by 38 in VN."}, "notes": ["The spectrum is that of independent particles, without local fields or spin–orbit coupling. The free electrons' damping isn't calculated, but taken as 0.1 eV. The transitions between bands are smeared by 0.1 eV, and their lifetimes, which would smooth peaks and dips, are left out.", "A reflectance is a flat surface's at normal incidence, and the colour is that of its mirror reflection in daylight. They and ε are means over polarisations. The film is free-standing and has that mean ε, and the sunlight is AM1.5G. The sphere is far smaller than the wavelength, and a value for a range is a mean over photon energy. The dip is the lowest clear local minimum from 390 to 750 nm, and its place is only rough.", "r²SCAN misplaces the f levels of La, so the transitions from or to them are unreliable.", "The lowest plasmon is taken as the first energy at which ε₁ rises through zero with an ε₂ under 2, or under 5 if that zero is sharp. The strongest peak of energy loss can lie far higher. Over 8 eV ε₁ often grazes zero, so the plasmon can be many eV wide, and another zero could have counted. Its energy hasn't been tested against measurement."], "structure": {"cell": {"a": 4.399, "c": 8.474}, "sites": [["La", "2g", 0, 0, 0.2417], ["Pd", "1c", "1/3", "2/3", 0], ["Au", "1f", "2/3", "1/3", 0.5], ["Ge", "1d", "1/3", "2/3", 0.5], ["Ge", "1e", "2/3", "1/3", 0]], "relaxed_in": "r²SCAN", "starting_structure": "a calculated one from the Open Quantum Materials Database"}, "values": {"unscreened_plasma_energy_of_free_electrons_eV": 3.07, "least_unscreened_plasma_energy_over_polarisations_eV": 0.86, "polarisation_of_plasmon_and_onset": "across c", "lowest_plasmon_eV": 12.56, "interband_onset_eV": null, "reflectance_percent": {"450 nm": 38, "550 nm": 31, "633 nm": 50, "650 nm": 54}, "permittivity_at_633_nm": {"ε1": -3.1, "ε2": 8.5}, "dip_in_reflectance": {"wavelength_nm": 540, "reflectance_percent": 30}, "interband_ε2": {"0.5 eV": 24, "0.75 eV": 47, "1 eV": 40, "1.25 eV": 36, "1.5 eV": 21, "2 eV": 7.8, "3 eV": 9.8, "5 eV": 8.3}, "plasmonic_quality_−ε1/ε2_at_633_nm": 0.37, "colour_CIELAB": {"L*": 66, "a*": 14, "b*": -3, "C*": 15}, "sunlight_absorbed_by_an_opaque_piece_percent": 47, "daylight_through_a_10_nm_film_percent": 49, "width_of_hyperbolic_range_eV": 0.0, "absorption_of_a_small_sphere_in_water_um2_per_um3": {"400 to 700 nm": 21, "700 to 1350 nm": 5.4}, "mean_interband_ε2_from_800_to_2500_nm": 35}, "ground_state": {"method": "r²SCAN", "program": "dft", "energy_above_hull_meV_per_atom": 7, "magnetic_order": "none"}, "notes_on_the_results": {"notes": ["The free electrons' plasma energy is 3.07 eV (3.7 across c and 0.9 along c). The plasmon is given for light polarised across c, where the crystal conducts best. That polarisation's ε₁ first rises through zero at 0.55 eV, but with an ε₂ of 42 that is too damped to count as a plasmon. The lowest zero that is sharp, or has little loss, is the plasmon at 12.56 eV. By axis, the lowest plasmons are: none under 8 eV (a zero at 0.55 eV is too damped) across c and 7.06 eV (a zero at 2.10 eV is too damped) along c.", "Up to 8 eV, the mean ε₂ of the transitions between bands has local peaks of 45 at 0.8 eV and 11 at 3.6 eV. For light polarised across c, the ε₂ of the transitions between bands is already over 1 at 0.3 eV, the lowest energy that is looked at, so no onset is given. A clear window, in which it stays under 1 just above the plasmon, is looked for only where the plasmon lies under 5 eV.", "At 633 nm, depending on the polarisation, it reflects 51% across c and 48% along c, a contrast of 3 points.", "Between 0.5 and 5 eV, a small sphere of it in water absorbs with its most prominent peak at 2.04 eV, where its cross-section for each volume is 28 μm² per μm³ and ε is −1.9 + 6.7i for the polarisation that absorbs most. By 5 eV that cross-section has risen further, to 54. The sphere's plasmon needs ε₁ near −3.5 and a small ε₂.", "From 0.76 eV to 1.35 eV, ε₁ is negative for one polarisation and positive for another, and that is the widest of several such stretches. But to count as hyperbolic it has to be larger in size than ε₂ in both, and no such range is 0.05 eV wide. Within that stretch it comes nearest at 1.23 eV, where ε is −12 + 38i across c and 11 + 35i along c."]}, "run_times": {"this_property": ["r²SCAN single point with independent-particle optics (6 atoms, 500 k-points, 114 bands, k·p interpolation between the k-points): 79 s on 4 vCPUs (AMD EPYC)."]}}